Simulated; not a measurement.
{"formula": "Rb2ThUN4", "space_group": "P2/m", "property": "refractive index and optical absorption", "method": {"name": "r²SCAN by independent particles, moved to HSE06's gap, without excitons, local fields, phonons or spin–orbit coupling", "program": "dft", "known_error": "In our tests on 54 crystals with direct gaps over 1.2 eV, it missed the refractive index measured below the gap by 3% on average, while Abbe numbers were about a quarter too high, and absorption near the edge was often only half the measured."}, "notes": ["The onsets share the error of HSE06's gap. In our three tests on gaps that end in an empty f level, HSE06 without spin–orbit coupling lay 0 to 1.1 eV above the measured optical gap.", "Coordinates of k are in the reciprocal axes of the conventional cell.", "The remaining notes are on the crystal's structure and ground state.", "In our tests against measurement, r²SCAN bound U₂N₃ too strongly, by 0.12 to 0.15 eV per atom, though it had UN's formation energy right.", "The gap in r²SCAN is typically 20 to 30% too narrow, by our tests.", "With spin–orbit coupling a gap in r²SCAN is usually too narrow, so it needn't be nearer the real one than the gap without."], "caution": "Some of these results are doubtful; see the notes after them.", "values": {"refractive_index_at_long_wavelengths": 2.42, "electronic_permittivity": 5.84, "refractive_index_at_589_nm": 2.6, "refractive_index_at_589_nm_by_polarisation": {"nearly perpendicular to the ab plane": 2.26, "along b": 2.73, "at 5° from a": 2.78}, "birefringence_at_long_wavelengths": 0.415, "birefringence_at_589_nm": 0.523, "abbe_number": null, "onset_of_direct_absorption_at_1_per_μm_eV": 2.7, "onset_above_band_gap_eV": 0.31, "onset_of_direct_absorption_at_10_per_μm_eV": 3.16, "direct_absorption_at_589_nm_per_μm": 0, "efficiency_of_an_ideal_solar_cell_0.5_μm_thick_by_direct_absorption_percent": 8.1}, "structure": {"cell": {"a": 6.253, "b": 3.648, "c": 7.027, "beta": 107.17}, "sites": [["Rb", "1a", 0, 0, 0], ["Rb", "1e", 0.5, 0.5, 0], ["Th", "1f", 0, 0.5, 0.5], ["U", "1g", 0.5, 0, 0.5], ["N", "2m", 0.2532, 0, 0.6531], ["N", "2n", 0.3, 0.5, 0.3449]], "relaxed_in": "r²SCAN", "starting_structure": "a calculated one from the Alexandria database"}, "ground_state": {"method": "r²SCAN", "program": "dft", "energy_above_hull_meV_per_atom": 1, "magnetic_order": "none"}, "notes_on_the_results": {"notes": ["Every transition is moved up by 1.02 eV, which makes the least direct gap 2.52 eV, as in HSE06. The band gap in HSE06 is 2.39 eV, and without phonons nothing is absorbed between the two.", "The transition across r²SCAN's least direct gap, at a point near k = (0.09, 0, 0.27), is forbidden or nearly so: its Kane energy 2|p|²/m is under 0.01 eV. No transition at that point up to 3.0 eV higher has a mean Kane energy of 1 eV.", "Some polarisation reaches 1 per μm at 2.68 eV, and at 3.01 eV all of them do, a spread of 0.32 eV. The first polarisation lies at 37° from a and the last nearly perpendicular to the ab plane, 61° apart.", "Up to 10 eV, the mean ε₂, smoothed by 0.1 eV, has peaks of 5.2 at 3.4 eV, 5.5 at 4.3 eV, 5.4 at 5.7 eV and 5.4 at 6.8 eV.", "The mean index rises by 0.2045 from 656 to 486 nm, for an Abbe number of 7.8, which doesn't count, since the crystal absorbs at or near those wavelengths.", "Sunlight (AM1.5G) offers 7.6 mA/cm² above the band gap of 2.39 eV, of which a film 500 nm thick on a mirror, with no reflection at its front, absorbs 4.2 by direct transitions. With only the radiative loss of a perfect absorber with that gap, a film's efficiency would be 8.1%.", "With an empty 5f shell, the real absorption can begin far under HSE06's gap. UO₃'s begins about 1 eV under it (Wei et al., Chem. Sci. 16, 6744, 2025), and uranyl salts absorb from 2.5 eV (Skrodzki et al., Sci. Rep. 8, 11629, 2018), though our HSE06 gives UO₂F₂ a gap of 5.0 eV. If p, d or f levels of uranium form a band edge, spin–orbit coupling mixes them, which can brighten a weak or forbidden transition, though not one that parity forbids, and can shrink the spread between polarisations. r²SCAN misplaces the f levels of uranium, so the transitions from or to them are unreliable.", "Spin–orbit coupling, which is left out, narrows the least direct gap by 0.20 eV, and may move the onsets by as much. A solar cell's efficiency could be far from this one."]}, "run_times": {"this_property": ["HSE06 single point with band energies (8 atoms, 96 k-points, bands at 7 k-points): 1.8 min on 16 vCPUs (Intel Xeon).", "r²SCAN single point with independent-particle optics (8 atoms, 120 k-points, 60-point k-mesh for the optics, 87 bands, k·p interpolation between the k-points): 55 s on 4 vCPUs (Intel Xeon).", "r²SCAN single point with independent-particle optics (8 atoms, 120 k-points, 1 k-point for the optics, 36 empty bands): 28 s on 4 vCPUs (Intel Xeon).", "Together these used 34 vCPU-minutes."]}}